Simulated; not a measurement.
{"formula": "Cd4Be3Si3O12S", "space_group": "P-43n", "property": "phonon spectrum", "method": {"name": "harmonic phonons by finite displacements in r²SCAN", "program": "The DFT code for the forces and phonopy 4.13 for the interpolation, with our own scripts for the force constants and sums", "known_error": "In our tests of r²SCAN on insulators without moments, the highest optical frequency at Γ, without any longitudinal shift, was typically 1.3% from the measured one (91 crystals) and the entropy at 298 K 1.2% (62), with nine in ten within about 6 and 4%, but one soft polar mode was 30% too low."}, "notes": ["The force constants are from frozen waves at 4 distinct wavevectors, on a superlattice that is at least 16 Å across.", "The LO–TO splitting is from Born charges and ε∞ found by perturbation theory with r²SCAN.", "The sums over the modes are given whether or not the crystal survives to each temperature, and leave out anharmonicity and thermal expansion.", "An instability between the calculated wavevectors could be missed, as could a weak one to a uniform strain.", "The Debye temperature is that of a Debye spectrum with the same mean frequency, and can lie far from the usual one, which rests on the sound waves.", "The dispersion's lines are in the reciprocal axes of the conventional cell, and run from Γ up to the wave that doubles the primitive cell. A point with * is interpolated, which is least sure for the lowest branches, and can make a real mode imaginary. At ζ = 0 the longitudinal modes have their shift for that direction. Only the lowest and the highest modes are listed, and … stands for the rest.", "The remaining notes are on the crystal's structure and ground state.", "The gap in r²SCAN is typically 20 to 30% too narrow, by our tests."], "values": {"has_imaginary_modes": false, "highest_frequency_cm-1": 1023, "optical_frequencies_at_gamma_cm-1": [67, 67, 67, 77, 77, 77, 92, 92, 92, 93, 93, 93, 100, 100, 100, 116, 116, 116, 116, 116, 117, 117, 141, 147, 147, 147, 161, 172, 172, 172, 201, 201, 201, 204, 204, 204, 236, 236, 252, 261, 261, 261, 281, 281, 281, 282, 282, 282, 295, 308, 308, 317, 317, 317, 317, 317, 317, 343, 343, 343, 349, 349, 349, 382, 415, 415, 415, 430, 430, 430, 438, 438, 501, 501, 501, 503, 503, 503, 508, 508, 514, 514, 514, 542, 549, 549, 549, 571, 571, 593, 594, 594, 594, 667, 667, 711, 711, 711, 718, 718, 718, 741, 746, 746, 746, 766, 766, 766, 774, 774, 774, 913, 915, 915, 915, 915, 926, 926, 926, 930, 930, 930, 944, 944, 946, 946, 946, 963, 963, 963, 985, 985, 1021, 1021, 1021], "frequencies_at_zone_boundary_cm-1": {"X": [55, 55, 58, 58, 80, 80, 80, 80, 86, 86, 89, 89, 93, 93, 94, 94, 102, 102, 112, 112, 116, 116, 128, 128, 133, 133, 135, 135, 162, 162, 167, 167, 179, 179, 183, 183, 211, 211, 223, 223, 252, 252, 263, 263, 280, 280, 281, 281, 281, 281, 285, 285, 295, 295, 302, 302, 308, 308, 324, 324, 352, 352, 361, 361, 381, 381, 385, 385, 393, 393, 430, 430, 454, 454, 457, 457, 484, 484, 499, 499, 510, 510, 524, 524, 532, 532, 541, 541, 559, 559, 566, 566, 580, 580, 608, 608, 680, 680, 702, 702, 714, 714, 724, 724, 731, 731, 748, 748, 774, 774, 777, 777, 778, 778, 915, 915, 916, 916, 924, 924, 924, 924, 935, 935, 940, 940, 944, 944, 954, 954, 965, 965, 986, 986, 1019, 1019, 1019, 1019], "M": [59, 59, 59, 62, 67, 67, 74, 79, 87, 87, 88, 93, 97, 97, 100, 102, 105, 105, 107, 108, 118, 119, 120, 120, 141, 141, 143, 153, 157, 157, 160, 166, 180, 180, 184, 184, 194, 197, 226, 234, 234, 258, 265, 265, 270, 277, 281, 281, 284, 284, 286, 286, 286, 286, 292, 308, 308, 310, 333, 333, 351, 364, 371, 371, 373, 374, 379, 400, 406, 406, 409, 422, 432, 436, 454, 454, 477, 494, 494, 512, 512, 513, 518, 530, 531, 531, 557, 560, 565, 565, 571, 571, 574, 574, 577, 615, 665, 694, 701, 701, 709, 724, 724, 727, 730, 732, 735, 743, 753, 753, 781, 781, 796, 796, 909, 911, 916, 916, 916, 924, 931, 931, 933, 938, 943, 943, 947, 947, 951, 957, 962, 962, 977, 1000, 1002, 1017, 1022, 1022], "R": [65, 65, 65, 65, 76, 76, 76, 76, 76, 76, 87, 87, 87, 87, 87, 87, 118, 118, 118, 118, 118, 118, 143, 143, 151, 151, 151, 151, 151, 151, 154, 154, 154, 154, 196, 196, 219, 219, 219, 219, 219, 219, 277, 277, 277, 277, 281, 281, 281, 281, 281, 281, 290, 290, 290, 290, 290, 290, 360, 360, 360, 360, 360, 360, 366, 366, 416, 416, 416, 416, 416, 416, 450, 450, 450, 450, 450, 450, 470, 470, 531, 531, 531, 531, 552, 552, 552, 552, 552, 552, 581, 581, 581, 581, 581, 581, 697, 697, 697, 697, 697, 697, 738, 738, 738, 738, 738, 738, 754, 754, 754, 754, 811, 811, 914, 914, 914, 914, 914, 914, 940, 940, 940, 940, 944, 944, 944, 944, 944, 944, 974, 974, 1004, 1004, 1004, 1004, 1004, 1004]}, "dispersion_cm-1": {"(ζ, 0, 0)": {"ζ = 0": [0, 0, 0, 67, 67, 67, 77, 77, 77, 92, 92, 92, 93, 93, 94, 101, 101, 101, 116, 116, 116, 116, 117, 117, 133, 141, 147, 147, 147, 161, "…", 946, 946, 963, 963, 963, 985, 985, 1015, 1021, 1021, 1021], "ζ = 1/4*": [32, 32, 60, 66, 66, 70, 79, 79, 81, 89, 89, 91, 93, 93, 93, 98, 102, 102, 114, 115, 115, "…", 985, 985, 1017, 1020, 1020, 1021], "ζ = 1/2": [55, 55, 58, 58, 80, 80, 80, 80, 85, 85, 89, 89, 93, 93, 94, 94, 102, 102, 112, 112, 116, 116, 128, 128, 133, 133, 135, 135, 162, 162, "…", 954, 954, 965, 965, 986, 986, 1019, 1019, 1019, 1019]}, "(ζ, ζ, 0)": {"ζ = 0": [0, 0, 0, 67, 67, 67, 77, 77, 77, 92, 92, 92, 93, 93, 94, 101, 101, 101, 116, 116, 116, 116, 117, 117, 133, 141, 147, 147, 147, 161, "…", 946, 946, 963, 963, 963, 985, 985, 1015, 1021, 1021, 1021], "ζ = 1/4*": [40, 43, 61, 67, 76, 77, 78, 80, 83, 84, 87, 89, 91, 93, 95, "…", 992, 1011, 1019, 1019, 1023], "ζ = 1/2": [59, 59, 59, 62, 67, 67, 74, 79, 87, 87, 88, 93, 97, 97, 100, 102, 105, 105, 107, 108, "…", 977, 1000, 1002, 1017, 1022, 1022]}, "(ζ, ζ, ζ)": {"ζ = 0": [0, 0, 0, 67, 67, 67, 77, 77, 77, 92, 92, 92, 93, 93, 94, 101, 101, 101, 116, 116, 116, 116, 117, 117, 133, 141, 147, 147, 147, 161, "…", 946, 946, 963, 963, 963, 985, 985, 1015, 1021, 1021, 1021], "ζ = 1/4*": [49, 49, 63, 63, 76, 76, 81, 81, 81, 82, 86, 90, 93, 93, 98, 99, 101, 101, 112, 112, 114, 114, 125, 125, "…", 966, 991, 991, 1010, 1015, 1015, 1023], "ζ = 1/2": [65, 65, 65, 65, 76, 76, 76, 76, 76, 76, 87, 87, 87, 87, 87, 87, 118, 118, 118, 118, 118, 118, 143, 143, 151, 151, 151, 151, 151, 151, 154, 154, 154, 154, 196, 196, 219, 219, 219, 219, 219, 219, 277, 277, 277, 277, 281, 281, 281, 281, 281, 281, 290, 290, 290, 290, 290, 290, 360, 360, 360, 360, 360, 360, 366, 366, 416, 416, 416, 416, 416, 416, "…", 914, 914, 914, 914, 914, 914, 940, 940, 940, 940, 944, 944, 944, 944, 944, 944, 974, 974, 1004, 1004, 1004, 1004, 1004, 1004]}}, "density_of_states": {"bin_width_cm-1": 100, "percent_of_modes": [11, 15, 14, 10, 8, 11, 3, 11, 0, 14, 3]}, "mean_frequency_cm-1": 464, "mean_frequency_by_element_cm-1": {"Cd": 121, "Be": 669, "Si": 593, "O": 512, "S": 259}, "debye_temperature_of_the_mean_frequency_K": 891, "widest_gap_cm-1": 98, "branch_groups": [{"branches": 96, "range_cm-1": [0, 615], "kinetic_energy_percent": {"O": 53, "Cd": 25, "Si": 11}}, {"branches": 18, "range_cm-1": [665, 811], "kinetic_energy_percent": {"Be": 68, "O": 25}}, {"branches": 24, "range_cm-1": [909, 1023], "kinetic_energy_percent": {"O": 67, "Si": 27}}], "zero_point_energy_meV_per_atom": 86.3, "vibrational_free_energy_meV_per_atom": {"50 K": 86, "100 K": 84, "200 K": 76, "298 K": 61, "600 K": -17, "1000 K": -172}, "vibrational_entropy_J_per_K_mol_atoms": {"50 K": 1.6, "100 K": 5.0, "200 K": 11.7, "298 K": 17.5, "600 K": 31.1, "1000 K": 42.8}, "isochoric_heat_capacity_J_per_K_mol_atoms": {"50 K": 3.2, "100 K": 7.0, "200 K": 12.6, "298 K": 16.5, "600 K": 21.8, "1000 K": 23.7}, "isochoric_specific_heat_at_298_K_J_per_g_K": 0.484, "mean_on_site_force_constant_N_per_m": {"Cd": 140, "Be": 254, "Si": 745, "O": 325, "S": 136}, "rms_displacement_along_one_axis_at_298_K_Å": {"Cd": 0.091, "Be": 0.08, "Si": 0.068, "O": 0.09, "S": 0.091}, "rms_displacement_along_one_axis_at_0_K_Å": {"Cd": 0.04, "Be": 0.058, "Si": 0.041, "O": 0.056, "S": 0.05}}, "structure": {"cell": {"a": 8.466}, "sites": [["Cd", "8e", 0.171, 0.171, 0.171], ["Be", "6c", 0.25, 0.5, 0], ["Si", "6d", 0.25, 0, 0.5], ["O", "24i", 0.0713, 0.356, 0.6441], ["S", "2a", 0, 0, 0]], "relaxed_in": "r²SCAN", "starting_structure": "a calculated one from the Materials Project"}, "ground_state": {"method": "r²SCAN", "program": "dft", "energy_above_hull_meV_per_atom": 0, "magnetic_order": "none"}, "notes_on_the_results": {"notes": ["The optical frequencies at Γ are without the shift of the longitudinal modes, which takes none above the highest.", "The zone's boundary is listed only where a wave doubles the cell. The softest mode there has 73% of its kinetic energy on Cd and 14% on O, and moves the atoms mostly across the wavevector."]}, "run_times": {"this_property": ["r²SCAN single point (46 atoms, 16 k-points): 30 s on 4 vCPUs (AMD EPYC).", "r²SCAN single point, 56 runs: from 13 s (46 atoms, 16 k-points) to 53 s (92 atoms, 8 k-points) on 16 vCPUs, summing to 26 min.", "r²SCAN DFPT permittivity and Born charges with their ground state (46 atoms, 3×3×3 k-mesh, further k-points of its own for the field's response): 28 s on 16 vCPUs (AMD EPYC).", "phonopy, phonon spectrum and thermal properties from given force constants (46 atoms): 9 s on 4 vCPUs (AMD EPYC).", "phonopy, phonon density of states from given force constants (46 atoms): 4 s on 4 vCPUs (AMD EPYC).", "phonopy, phonon dispersion from given force constants (46 atoms): 4 s on 4 vCPUs (AMD EPYC).", "Together these used 7.2 vCPU-hours."]}}